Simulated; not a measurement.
{"formula": "SrYAgTe3", "space_group": "Pnma", "property": "lattice thermal conductivity", "of": {"temperature_K": 600}, "method": {"name": "the phonons' Boltzmann equation with three-phonon, four-phonon and isotope scattering, and wave-like tunnelling between branches, on forces from r²SCAN+rVV10", "program": "The DFT code, phono3py 4.13 and FourPhonon 1.3, with our own scripts for the force constants", "known_error": "In our tests near 300 K, some in PBEsol, crystals that were too anharmonic for this method or had imaginary modes came out at 0.3 to 4 times the measured value."}, "notes": ["The crystal is taken as perfectly ordered, and any mixing of its elements on one kind of site, as in a solid solution, would usually lower the conductivity, and greatly if their masses differ widely.", "An element's sites are numbered in the order in which the structure lists them.", "Wavevectors q are in the reciprocal axes of the conventional cell.", "The values leave out spin–orbit coupling.", "The remaining notes are on the crystal's structure and ground state.", "r²SCAN+rVV10 puts Cu's and Ag's filled d levels too high, so such a compound's gap is typically 0.6 to 1.1 eV too narrow, and can close.", "With spin–orbit coupling a gap in r²SCAN+rVV10 is usually too narrow, so it needn't be nearer the real one than the gap without."], "caution": "Some of these results are doubtful; see the notes after them.", "values": {"conductivity_W_per_m_K": null}, "structure": {"cell": {"a": 14.621, "b": 4.392, "c": 11.608}, "sites": [["Ag", "4c", 0.0061, 0.25, 0.0845], ["Sr", "4c", 0.2776, 0.25, 0.548], ["Y", "4c", 0.4866, 0.25, 0.8286], ["Te", "4c", 0.117, 0.25, 0.8758], ["Te", "4c", 0.1478, 0.25, 0.252], ["Te", "4c", 0.3914, 0.25, 0.0651]], "relaxed_in": "r²SCAN+rVV10", "starting_structure": "a calculated one from the Open Quantum Materials Database"}, "ground_state": {"method": "r²SCAN+rVV10", "program": "dft", "energy_above_hull_meV_per_atom": 0, "magnetic_order": "none"}, "notes_on_the_results": {"notes": ["The conductivity isn't settled, since in displacements as large as thermal motion's at 600 K the cubic forces are 31.2% of the harmonic ones, and we trust force constants of the lattice at rest only up to 30%. The fitted force constants give no imaginary phonon.", "Its phonons' widths are on average 8.4% of their frequencies, where we trust this perturbation theory only up to 8%. The solution itself came to 0.64 W/(m K), as a mean over directions. That and the figures below may be far off, and count as no values. In our tests, crystals that were too anharmonic mostly came out at 0.4 to 0.9 times their measured conductivities, but CuI at 4 times. The force constants were fitted to the forces in 58 randomly displaced supercells, with Born charges found by perturbation theory with r²SCAN.", "By direction, the solution came to 0.47 W/(m K) along a, 0.95 along b and 0.49 along c.", "The heat capacity is 1.33 MJ/(m³ K). In displacements as large as classical thermal motion's, the cubic forces are 31% of the harmonic ones. The strongest bonds set that figure, which says little of a loosely held atom. Over all the modes, most of which carry little heat, the phonons' widths are on average 8.4% of their frequencies. Four-phonon collisions make 17% of the scattering of those that carry the heat.", "Half of the heat is carried by phonons below 26 cm⁻¹, and nine tenths below 93, in a spectrum that reaches 194. Half is carried by free paths of over 12 nm, in modes that hold 0.67% of the heat capacity. Half is carried by phonons that are faster than 1.6 km/s, and half by those that live longer than 7.0 ps. These medians follow whichever modes still carry the heat, so more scattering can raise them. Those figures are of the mean over directions. In the worst one, half of the heat is carried by modes that hold 0.13% of the heat capacity, and the carriers' velocities have a median component that way of 1.5 km/s, and their lifetimes a median of 12 ps. In the best, those are 0.93%, 1.2 km/s and 4.4 ps.", "By frequency, in steps of 20 cm⁻¹ from zero, the shares of the heat are 35, 39, 8, 4, 6, 2 and 1%, with 4% above 140. By branch, counted from the lowest at each wavevector, the first 6 carry 21, 16, 13, 20, 3 and 2%, and the other 66 together 25%.", "These are the 8 modes with the largest shares of the heat on this mesh of 325 wavevectors, each with its number of equivalent wavevectors, its frequency, speed and lifetime, and their joint share: branch 4 at q = (1/5, 0, 0), ×2, 14 cm⁻¹, 3.0 km/s, 42 ps, 4.3%; branch 4 at q = (0, 1/13, 0), ×2, 21 cm⁻¹, 3.5 km/s, 21 ps, 4.2%; branch 3 at q = (0, 0, 1/5), ×2, 18 cm⁻¹, 2.9 km/s, 22 ps, 3.0%; branch 1 at q = (1/5, 0, 1/5), ×4, 12 cm⁻¹, 1.8 km/s, 36 ps, 2.9%; branch 2 at q = (0, 1/13, 1/5), ×4, 16 cm⁻¹, 1.8 km/s, 28 ps, 2.4%; branch 4 at q = (0, 1/13, 1/5), ×4, 27 cm⁻¹, 3.0 km/s, 8.9 ps, 2.1%; branch 1 at q = (1/5, 1/13, 1/5), ×8, 16 cm⁻¹, 1.6 km/s, 17 ps, 2.0%; branch 2 at q = (1/5, 1/13, 0), ×4, 14 cm⁻¹, 1.9 km/s, 23 ps, 2.0%. The modes nearest Γ also stand for the longer waves that the mesh misses, so their shares, and those of the lowest frequencies, depend on the mesh. The four-phonon rates are sampled at random, so the lifetime and share of a mode that is scattered mostly that way can be far off.", "It would be 16% higher without four-phonon scattering, the same with one isotope of each element, and 1% lower by relaxation times, which treat every collision as resisting the flow. Tunnelling between modes gives 32% of it, or 0.20 W/(m K), which is left out of the shares of the heat above. Our own correction for the longest sound waves, which phono3py's mesh samples poorly, gives 10% of the conductivity. In grains of 100 nm, whose walls scatter every phonon, it is 0.56 W/(m K), or 88% as much. That includes 0.20 W/(m K) of tunnelling, which was calculated again with the walls' scattering added to the modes' widths. Of the heat in those grains, tunnelling aside, half is carried below 28 cm⁻¹ and nine tenths below 98, and the lowest three branches carry 48%. With tunnelling, the conductivity within such a grain is 0.39 W/(m K) along a, 0.85 along b and 0.43 along c. Tunnelling isn't calculated again for the mean values without four-phonon scattering and with one isotope of each element, but is held at 0.20 W/(m K).", "By the fitted force constants, the lowest optical mode at Γ is 10 cm⁻¹, moving the atoms mostly along c, with 57% of its kinetic energy on Te (21% on Te1 and 19% on Te2), 15% on Ag, 14% on Sr and 14% on Y; and the lowest mode of the waves that double the cell, at q = (1/2, 0, 0), is 9 cm⁻¹, moving the atoms mostly along c, with 57% of its kinetic energy on Te (20% on Te1 and 19% on Te2), 16% on Ag, 14% on Y and 14% on Sr. Under 40 cm⁻¹ the fit can be off by tens of cm⁻¹, and can hide a weak instability. A mode can be low because its atoms are heavy, so these shares needn't show which atom is held most loosely.", "At 600 K its phonons are strongly damped. Heat then also shifts their frequencies, which is left out, and can change the value by a third or more.", "A separate calculation of its harmonic spectrum, by frozen waves, found no imaginary mode at its own wavevectors.", "The remaining notes are on the crystal's structure and ground state.", "The ground state's band edges weren't searched for again with spin–orbit coupling, so its gap with that may be too wide."]}, "run_times": {"this_property": ["Drawing of randomly displaced supercells: 1 s on 4 vCPUs (AMD EPYC).", "r²SCAN+rVV10 single point, 62 runs: from 26 s (96 atoms, 2 k-points) to 4.9 min (120 atoms, 2×2×2 k-mesh) on 16 vCPUs, summing to 78 min.", "r²SCAN DFPT permittivity and Born charges with their ground state (24 atoms, 40 k-points, further k-points of its own for the field's response): 8.5 min on 16 vCPUs (Intel Xeon).", "phono3py and FourPhonon, phonon Boltzmann transport with three-phonon scattering and randomly sampled four-phonon processes, after a fit of force constants to given forces (24 atoms, 325 three-phonon q-points): 5.0 min on 16 vCPUs (AMD EPYC).", "Together these used 24 vCPU-hours."]}}